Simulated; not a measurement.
{"formula": "Ag2MgCr2O8", "space_group": "Amm2", "property": "relaxed structure and formation energy", "method": {"name": "r²SCAN", "program": "dft", "known_error": "On oxides and halides in our tests, it missed measured formation enthalpies by 0.07 eV per atom and volumes by 1% on average. Its competing phases and elements may have used any of our builds. Put on one zero, their energies agreed within 0.13 meV per atom in nine of ten, but about one magnetic run in fifty ended in another state."}, "notes": ["A learned potential took the relaxation's first steps, and DFT finished it. No distortion of lower symmetry was looked for, except any that an order of spins or orbitals brings, so the crystal may be unstable against one.", "The hull is built from a list of measured and predicted phases of these elements, in the same method. Most of those were relaxed by a learned potential and then loosely by DFT, which in a few left the potential's cell as it was.", "In our tests the cohesive energies of 22 transition metals missed by 0.4 eV per atom on average, and a compound carries its elements' errors in proportion.", "A label such as Cr1 counts that element's sites, in the structure's order.", "The relaxed crystal is itself among the listed phases, one from the Materials Project.", "The gap in r²SCAN is typically 20 to 30% too narrow, by our tests."], "values": {"formation_energy_eV_per_atom": -1.59, "energy_above_hull_meV_per_atom": 91, "cohesive_energy_eV_per_atom": 4.45, "band_gap_eV": 1.38, "gap_is_direct": false, "least_direct_gap_eV": 1.48, "density_g_per_cm3": 4.37, "volume_Å3_per_atom": 13.8, "magnetic_order": "none", "dimensions_of_bonding": 3, "is_polar": true, "nearest_neighbours_Å": {"Cr–O": 1.61, "Mg–O": 1.95, "Ag–O": 2.29}, "neighbours": {"Ag": "6 O at 2.29 to 2.48 Å and 1 Ag at 3.05 Å [AgO₆ octahedron, angles 83 to 99°]", "Mg": "4 O (2 at 1.95 and 2 at 2.06 Å) [MgO₄, with angles of 78, 108 and 132°]", "Cr1 and Cr2": "4 O at 1.61 to 1.70 Å [CrO₄ tetrahedron, angles 101 to 113°]", "O1": "1 Cr at 1.61 Å and 1 Ag at 2.29 Å (Cr–O–Ag 135°)", "O2": "1 Cr at 1.70 Å, 1 Mg at 1.95 Å and 1 Ag at 2.32 Å", "O3": "1 Cr at 1.70 Å, 1 Mg at 2.06 Å and 2 Ag at 2.48 Å", "O4": "1 Cr at 1.62 Å and 2 Ag at 2.39 Å"}, "shortest_distances_of_other_pairs_Å": {"Mg–Cr": 2.68, "Ag–Mg": 3.52, "Ag–Cr": 3.59}, "lowest_mixture_of_other_formulas": [{"formula": "Ag2CrO4", "space_group": "Pnma", "share_of_atoms": 0.538, "formation_energy_eV_per_atom": -1.17, "structure_is_from": "the Materials Project"}, {"formula": "MgCrO4", "space_group": "Cmcm", "share_of_atoms": 0.462, "formation_energy_eV_per_atom": -2.278, "structure_is_from": "the Materials Project"}], "energy_above_that_mixture_meV_per_atom": 91}, "structure": {"cell": {"a": 6.392, "b": 6.246, "c": 8.988}, "sites": [["Ag", "4c", 0.2611, 0, 0], ["Mg", "2a", 0, 0, 0.3453], ["Cr", "2a", 0, 0, 0.6438], ["Cr", "2b", 0.5, 0, 0.362], ["O", "4c", 0.2042, 0, 0.7488], ["O", "4c", 0.2786, 0, 0.2579], ["O", "4d", 0, 0.2089, 0.5233], ["O", "4e", 0.5, 0.2099, 0.4674]], "relaxed_in": "r²SCAN", "before_relaxation": {"source": "a calculated one from the Materials Project", "space_group": "Amm2", "cell": {"a": 6.52, "b": 6.369, "c": 9.106}, "sites": [["Ag", "4c", 0.2618, 0, 0], ["Mg", "2a", 0, 0, 0.3452], ["Cr", "2a", 0, 0, 0.6434], ["Cr", "2b", 0.5, 0, 0.3619], ["O", "4c", 0.2031, 0, 0.749], ["O", "4c", 0.278, 0, 0.259], ["O", "4d", 0, 0.208, 0.5223], ["O", "4e", 0.5, 0.2094, 0.4678]]}}, "notes_on_the_results": {"notes": ["Through its 6 O, Ag shares edges with 2 Ag, and corners with 3 Mg and 6 Cr. Through its 4 O, Mg shares an edge with 1 Cr, and corners with 6 Ag and 2 Cr. Through its 4 O, Cr1 shares an edge with 1 Mg, and corners with 6 Ag. Through its 4 O, Cr2 shares corners with 6 Ag and 2 Mg.", "The formation energy is relative to fcc Ag, hcp Mg, antiferromagnetic bcc Cr and O₂ molecules.", "Learned potentials relaxed some other structures of this formula and put them higher, and DFT didn't calculate them. The nearest is in space group C2/m, and is estimated to lie about 115 meV per atom higher.", "No moments survive from a start with parallel spins.", "The band gap is indirect, from the zone-boundary point k = (0, 0, 1) to Γ. The least direct gap lies at a point near k = (0, 0, 0.89). Here k is in the reciprocal axes of the conventional cell."]}, "run_times": {"relaxation_and_ground_state": ["The learned potential PET-OMat, first guess at the structure, which DFT may not use (13 atoms): 11 s on 4 vCPUs (AMD EPYC).", "r²SCAN single point, 2 runs (13 atoms): 17 s (60 k-points, spin-polarised) and 29 s (216 k-points) on 4 vCPUs (AMD EPYC).", "r²SCAN relaxation (13 atoms, 60 k-points, 6 steps): 20 s on 4 vCPUs (AMD EPYC).", "r²SCAN single point with band energies, 3 runs (13 atoms, 48 k-points): from 5 s (bands at 10 k-points) to 19 s (bands at 76 k-points) on 4 vCPUs (AMD EPYC), summing to 34 s.", "Together these used 7.4 vCPU-minutes."]}}